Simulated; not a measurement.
{"formula": "Zr5Sn3", "space_group": "P6_3/mcm", "property": "relaxed structure and ground state", "method": {"name": "PBE", "program": "dft", "in_general": "The crystal is relaxed with density functional theory in a plane-wave PAW code, using PBE, a GGA functional, with spin. DFT starts from a learned potential's guess (PET-MAD or PET-OMat) where that lies near the starting structure, and from the starting structure too where the guess goes far. A few collinear magnetic orders are tried wherever a moment survives, and the relaxation keeps the starting symmetry unless such an order lowers it. All this is at 0 K, for perfectly ordered crystals, without zero-point energy, spin–orbit coupling, a Hubbard U or long-range dispersion forces."}, "values": {"volume_Å3_per_atom": 22.89, "density_g_per_cm3": 7.36, "formation_energy_eV_per_atom": -0.566, "band_gap_eV": 0.0, "magnetic_order": "none"}, "structure": {"cell": {"a": 8.538, "c": 5.802}, "sites": [["Zr", "4d", "1/3", "2/3", 0], ["Zr", "6g", 0.2473, 0, 0.25], ["Sn", "6g", 0.6084, 0, 0.25]], "relaxed_in": "PBE", "starting_structure": "a calculated one from the Materials Project", "before_relaxation": {"space_group": "P6_3/mcm", "cell": {"a": 8.524, "c": 5.798}, "sites": [["Zr", "4d", "1/3", "2/3", 0], ["Zr", "6g", 0.2493, 0, 0.25], ["Sn", "6g", 0.6092, 0, 0.25]]}}, "notes_on_the_results": {"notes": ["Relaxed Zr₅Sn₃: space group P6_3/mcm, 16 atoms in the primitive cell, 22.89 Å³ per atom, 7.36 g/cm³", "Neighbours: Zr1 has 8 Zr (2 at 2.90 and 6 at 3.58 Å) and 6 Sn at 3.01 Å. Zr2 has 5 Sn (2 at 2.93, 1 at 3.08 and 2 at 3.15 Å) and 10 Zr (4 at 3.58, 4 at 3.59 and 2 at 3.66 Å). Sn has 9 Zr at 2.93 to 3.15 Å and 2 Sn at 3.44 Å.", "Formation energy: −0.566 eV per atom, from hcp Zr (space group P6_3/mmc) and grey Sn (space group Fd-3m).", "Magnetism: no moments. No lower state came from starting with parallel or opposed spins.", "Band gap (PBE): none, so it is a metal. The density of states at the Fermi level, averaged over about 0.1 eV, is 0.55 per eV per atom."]}, "run_times": {"this_calculation": ["PBE single point, 10 runs (16 atoms): from 7 s (96 k-points, light settings) to 39 s (96 k-points, spin-polarised, light settings) on 4 vCPUs (AMD EPYC), summing to 3.2 min.", "PBE single point, 2 runs (16 atoms, 96 k-points, spin-polarised, light settings): 32 to 50 s each on 16 vCPUs (Intel Xeon).", "PBE relaxation (16 atoms, 175 k-points, 4 steps): 9 s on 16 vCPUs (Intel Xeon).", "PBE single point with band energies (16 atoms, 175 k-points, bands at 78 k-points): 16 s on 16 vCPUs (Intel Xeon).", "Together these used 41 vCPU-minutes."]}}